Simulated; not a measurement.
{"material": "amorphous SiO₂/largely crystalline HfO₂ with an oxide layer of 75% Pa and 25% Nb", "family": "dipole layers between amorphous silica and largely crystalline hafnia", "design": {"dopant": "Nb", "codopant": "Pa", "share": 75}, "added_cations_1e14_per_cm2": {"Nb": 1.81, "Pa": 5.44}, "method": "Learned potentials made this structure. NEP89 quenched the two films, and PET-MAD relaxed them, and then, with every mass set to 25 u, melted the middle of the stack at 5000 K, held it at 3200 K for 4.5 ps, cooled it to 1400 K in 9 ps and then to 100 K, and relaxed it. r²SCAN at 500 eV (PAW, Γ point, dipole correction) then relaxed it for up to 12 steps, towards 0.12 eV/Å. Atoms tagged 0 stayed where the potentials put them, and those tagged 2 moved as one body. The undoped stacks' and crystalline oxides' values were calculated beforehand in the DFT code, with the same PAW files. A threshold shift is the vacuum step of a blank, which is the same stack with a layer of HfO₂, less this stack's.", "check_against_measurements": "This method missed its check: for six elements, differences between mean shifts were 0.32 V off, where 0.25 was allowed and predicting no change gives 0.44. That supports a large change's direction, and not its size. The other quantities are unchecked. No measured shift was compared for Nb. No measured shift was compared for Pa.", "limits": "There is no silicon channel, gate metal or fixed charge, and the layer was put at the interface by hand. The potentials have no explicit long-range electrostatics. PET-MAD's energies favour large dipoles more than r²SCAN's do, so it probably exaggerates differences between layers. The slab's free faces can set its gap. The melt's height is fixed by an assumed volume for each oxide, which the added thickness mostly repeats.", "note": "This is one small glass. Its step scatters from glass to glass by 0.6 to 1.2 V, depending on the layer, so only the mean of many is a prediction. A state's shares are as the DFT code divides it among the atoms, and another division would give other shares.", "zero_of_the_shifts": "The blank only adds HfO₂ to HfO₂, which should shift nothing, yet its vacuum step lies 0.26 ± 0.05 V from that of the stack with no layer, for an unknown cause. So the zero of these shifts is unsure by about that much, and those from the blank were mostly more negative than the measured ones. This layer's mean shift is negative from the blank and positive from the stack with no layer, so the calculation doesn't show which way it moves a threshold.", "threshold_shift_of_all_cells_V": {"mean": -0.155, "standard_error": 0.06, "cells": 128, "mean_from_the_stack_with_no_layer": 0.11}, "r2SCAN": {"vacuum_step_hafnia_less_silica_eV": -1.088, "slab_gap_eV": 2.898, "highest_filled_state_shares": {"O": 0.95, "Si": 0.0, "Hf": 0.05, "Nb": 0.0, "Pa": 0.0}, "lowest_empty_state_shares": {"O": 0.09, "Si": 0.0, "Hf": 0.0, "Nb": 0.0, "Pa": 0.9}, "threshold_shift_V": -0.52, "largest_force_left_eV_per_angstrom": 0.114, "dopants": {"Nb": {"effective_coordination_number": 4.87, "oxygen_bond_angstrom": 1.94, "share_of_its_oxygens_on_Si": 0.0, "share_of_its_oxygens_on_Hf": 1.0}, "Pa": {"effective_coordination_number": 5.39, "oxygen_bond_angstrom": 2.18, "share_of_its_oxygens_on_Si": 0.32, "share_of_its_oxygens_on_Hf": 0.64}}, "Si_O_Si_bridges": 43, "oxygens_on_one_Si": 10, "O_O_bonds": 0}, "structure_from_the_learned_potentials": {"cell_angstrom": [10.5, 10.5, 30.0], "elements": "O O O Si O Si O Si O O O Si Si O Si O Si O O Si O O O Si Si O O O Si Si O Si O Si O Si O Si O Si O O Si O Si O O O O Si O O O O O O O O O O Si O Si O Si O O O O O Si O Hf Hf O Hf O O O O O O Hf O Hf Hf O Hf O Hf O O O O O Hf Hf Hf O O Hf O Hf O O O O Hf Hf O O O Hf O O O Hf O O Hf O O O Hf O O O O O O Hf O Hf O O O Hf O O Hf O O Hf O O O O Nb Pa O O Pa Pa Pa O Nb O O O O Pa O O O O O Pa O O O O O", "tags": "1110100110100011111010010000001110010101011001001011010100111100100011102221121221221211112211121112121211212121221211222122212121112122121212211111111111111111111111111111", "positions_angstrom": [[2.453, 5.972, 10.172], [9.536, 4.263, 16.489], [4.82, 0.144, 10.097], [3.048, 6.274, 8.709], [5.631, 5.724, 10.004], [3.704, 4.766, 6.244], [3.866, 1.414, 7.754], [5.15, 10.407, 11.696], [10.386, 8.75, 14.18], [5.513, 8.206, 5.629], [7.234, 6.428, 11.874], [8.765, 9.824, 6.562], [5.03, 0.634, 8.571], [2.208, 0.648, 5.805], [2.254, 9.713, 11.926], [6.698, 4.319, 17.101], [5.663, 7.179, 9.245], [5.864, 8.999, 12.136], [8.383, 1.602, 10.124], [8.962, 6.721, 6.753], [1.202, 6.426, 14.501], [8.94, 5.704, 8.033], [10.147, 10.12, 5.717], [1.352, 7.983, 14.021], [7.987, 1.631, 8.548], [7.657, 6.452, 5.782], [0.04, 3.918, 9.19], [5.44, 9.821, 7.68], [5.764, 9.775, 6.073], [8.961, 4.293, 8.829], [6.735, 8.122, 10.037], [7.072, 8.036, 11.659], [1.292, 1.555, 9.044], [3.611, 1.467, 6.154], [2.461, 5.691, 5.641], [4.891, 4.702, 13.146], [8.666, 0.412, 7.752], [9.551, 1.012, 11.092], [1.766, 6.825, 7.888], [1.049, 10.461, 9.309], [6.324, 6.992, 7.826], [7.99, 4.479, 10.138], [2.272, 4.921, 11.386], [6.371, 1.542, 8.621], [6.106, 6.777, 6.221], [1.292, 0.258, 12.734], [8.414, 3.063, 7.899], [5.112, 5.533, 5.818], [2.137, 9.786, 10.305], [1.471, 6.856, 6.279], [8.364, 8.511, 12.519], [8.994, 0.768, 12.582], [4.819, 0.511, 5.477], [9.487, 5.966, 18.698], [8.879, 8.308, 7.158], [3.574, 5.085, 12.322], [3.632, 4.993, 7.864], [3.628, 3.132, 5.831], [1.858, 8.235, 12.486], [10.177, 10.29, 10.196], [8.845, 8.178, 14.056], [7.898, 8.895, 15.152], [1.202, 9.896, 6.224], [1.726, 8.403, 5.744], [6.791, 5.151, 10.992], [1.096, 9.805, 7.828], [4.09, 7.516, 8.907], [7.354, 10.024, 5.745], [6.081, 4.136, 12.085], [2.289, 3.484, 10.596], [0.951, 2.828, 9.999], [10.402, 6.494, 6.011], [4.053, 9.434, 24.089], [9.309, 9.429, 24.101], [5.199, 0.681, 24.523], [2.649, 9.468, 20.258], [1.866, 4.244, 20.813], [0.273, 2.429, 22.704], [9.339, 0.524, 20.175], [5.525, 5.933, 22.704], [5.195, 4.184, 24.518], [4.514, 2.905, 20.059], [4.049, 5.93, 24.088], [8.055, 2.429, 22.518], [7.238, 9.465, 16.975], [1.39, 0.681, 22.986], [3.549, 0.394, 18.996], [10.065, 0.334, 18.242], [5.465, 10.424, 16.681], [8.069, 2.732, 16.697], [0.276, 9.43, 22.706], [8.05, 5.932, 22.517], [2.951, 1.378, 15.907], [6.746, 7.672, 20.886], [1.512, 3.085, 14.453], [1.385, 7.68, 22.982], [0.138, 7.68, 19.04], [2.698, 2.426, 20.325], [9.459, 2.159, 14.98], [2.759, 0.686, 24.461], [3.266, 3.566, 15.751], [10.452, 7.675, 24.516], [2.889, 6.104, 20.429], [5.195, 7.681, 24.519], [7.122, 2.473, 18.706], [1.807, 0.694, 20.938], [8.013, 0.681, 24.479], [5.492, 7.489, 19.083], [4.05, 2.43, 24.091], [8.797, 6.566, 14.409], [2.798, 5.927, 22.499], [6.386, 7.458, 17.002], [1.386, 4.179, 22.984], [2.804, 9.442, 22.501], [6.465, 9.297, 18.924], [5.53, 9.434, 22.709], [8.244, 2.267, 20.35], [4.029, 7.914, 20.485], [2.756, 4.182, 24.457], [9.307, 2.426, 24.1], [0.27, 5.928, 22.7], [4.432, 5.595, 19.285], [8.01, 7.681, 24.474], [6.641, 4.181, 23.0], [10.452, 4.178, 24.518], [1.705, 4.643, 16.556], [2.803, 2.428, 22.5], [6.957, 0.683, 20.934], [2.756, 7.683, 24.451], [6.88, 4.14, 20.847], [7.91, 9.405, 20.374], [9.036, 3.725, 12.808], [9.304, 5.927, 24.1], [3.783, 7.99, 17.933], [8.009, 4.18, 24.474], [8.059, 9.438, 22.518], [5.788, 4.014, 19.028], [10.456, 0.678, 24.521], [1.506, 7.712, 20.797], [6.645, 0.682, 23.003], [8.991, 9.027, 18.42], [5.529, 2.431, 22.71], [6.64, 7.682, 23.001], [4.097, 5.467, 16.153], [9.235, 7.569, 20.603], [7.562, 4.138, 14.77], [6.944, 5.908, 19.1], [4.123, 0.993, 17.298], [0.344, 4.239, 18.29], [5.518, 5.98, 13.915], [1.642, 6.098, 18.848], [0.71, 0.973, 14.603], [2.542, 6.912, 16.61], [6.802, 5.859, 15.622], [2.402, 8.606, 15.071], [8.315, 5.82, 20.377], [5.999, 1.126, 12.303], [0.572, 0.347, 16.484], [9.612, 2.389, 18.362], [0.913, 5.016, 12.261], [7.503, 2.233, 13.416], [4.54, 3.533, 14.202], [1.068, 9.524, 18.99], [0.142, 2.205, 11.251], [3.702, 10.233, 12.374], [8.356, 0.623, 17.107], [10.318, 4.596, 14.124], [4.513, 2.835, 17.337], [0.664, 7.603, 17.078], [9.343, 4.153, 20.401], [6.89, 1.76, 15.264], [1.77, 2.689, 18.558]]}, "structure_after_r2SCAN": {"cell_angstrom": [10.5, 10.5, 30.0], "elements": "O O O Si O Si O Si O O O Si Si O Si O Si O O Si O O O Si Si O O O Si Si O Si O Si O Si O Si O Si O O Si O Si O O O O Si O O O O O O O O O O Si O Si O Si O O O O O Si O Hf Hf O Hf O O O O O O Hf O Hf Hf O Hf O Hf O O O O O Hf Hf Hf O O Hf O Hf O O O O Hf Hf O O O Hf O O O Hf O O Hf O O O Hf O O O O O O Hf O Hf O O O Hf O O Hf O O Hf O O O O Nb Pa O O Pa Pa Pa O Nb O O O O Pa O O O O O Pa O O O O O", "tags": "1110100110100011111010010000001110010101011001001011010100111100100011102221121221221211112211121112121211212121221211222122212121112122121212211111111111111111111111111111", "positions_angstrom": [[2.4, 5.998, 10.145], [9.258, 4.306, 16.417], [4.816, 0.109, 10.079], [3.048, 6.274, 8.709], [5.611, 5.742, 9.979], [3.704, 4.766, 6.244], [3.866, 1.414, 7.754], [5.163, 10.377, 11.665], [10.377, 8.77, 14.057], [5.513, 8.206, 5.629], [7.228, 6.432, 11.826], [8.765, 9.824, 6.562], [5.03, 0.634, 8.571], [2.208, 0.648, 5.805], [2.293, 9.706, 11.872], [6.369, 4.292, 16.817], [5.653, 7.196, 9.227], [5.873, 8.972, 12.133], [8.384, 1.576, 10.131], [8.962, 6.721, 6.753], [1.137, 6.423, 14.36], [8.94, 5.704, 8.033], [10.147, 10.12, 5.717], [1.34, 7.982, 13.917], [7.987, 1.631, 8.548], [7.657, 6.452, 5.782], [0.04, 3.918, 9.19], [5.44, 9.821, 7.68], [5.764, 9.775, 6.073], [8.961, 4.293, 8.829], [6.733, 8.147, 9.996], [7.076, 8.037, 11.598], [1.306, 1.561, 9.028], [3.611, 1.467, 6.154], [2.461, 5.691, 5.641], [4.796, 4.711, 13.051], [8.666, 0.412, 7.752], [9.576, 0.988, 11.072], [1.766, 6.825, 7.888], [1.074, 10.465, 9.293], [6.324, 6.992, 7.826], [7.962, 4.466, 10.115], [2.187, 4.959, 11.347], [6.371, 1.542, 8.621], [6.106, 6.777, 6.221], [1.311, 0.234, 12.658], [8.414, 3.063, 7.899], [5.112, 5.533, 5.818], [2.187, 9.791, 10.258], [1.471, 6.856, 6.279], [8.402, 8.522, 12.398], [9.054, 0.796, 12.593], [4.819, 0.511, 5.477], [9.211, 5.978, 18.475], [8.879, 8.308, 7.158], [3.485, 5.174, 12.28], [3.632, 4.993, 7.864], [3.628, 3.132, 5.831], [1.888, 8.22, 12.403], [10.208, 10.277, 10.185], [8.86, 8.151, 13.93], [7.816, 8.718, 15.032], [1.202, 9.896, 6.224], [1.726, 8.403, 5.744], [6.768, 5.161, 10.946], [1.096, 9.805, 7.828], [4.09, 7.516, 8.907], [7.354, 10.024, 5.745], [6.008, 4.138, 12.005], [2.279, 3.502, 10.598], [0.96, 2.83, 9.979], [10.402, 6.494, 6.011], [3.772, 9.367, 23.764], [9.028, 9.362, 23.776], [4.918, 0.614, 24.198], [2.47, 9.35, 19.863], [1.528, 4.164, 20.432], [-0.008, 2.362, 22.38], [9.06, 0.498, 19.911], [5.244, 5.866, 22.379], [4.914, 4.117, 24.194], [4.164, 3.024, 19.79], [3.768, 5.864, 23.764], [7.774, 2.362, 22.194], [6.978, 9.47, 16.735], [1.109, 0.614, 22.662], [3.332, 0.483, 18.739], [9.842, 0.346, 17.988], [5.218, 10.444, 16.387], [7.81, 2.734, 16.512], [-0.005, 9.364, 22.381], [7.769, 5.866, 22.193], [2.626, 1.368, 15.6], [6.512, 7.593, 20.566], [1.317, 3.142, 14.202], [1.104, 7.613, 22.658], [-0.133, 7.68, 18.769], [2.407, 2.309, 20.011], [9.29, 2.3, 14.812], [2.478, 0.619, 24.137], [3.014, 3.577, 15.505], [10.171, 7.608, 24.192], [2.623, 6.038, 20.128], [4.914, 7.614, 24.195], [6.77, 2.452, 18.416], [1.576, 0.565, 20.616], [7.732, 0.614, 24.155], [5.196, 7.492, 18.889], [3.769, 2.364, 23.766], [8.856, 6.536, 14.22], [2.517, 5.861, 22.175], [5.977, 7.492, 16.73], [1.105, 4.112, 22.659], [2.523, 9.375, 22.177], [6.211, 9.266, 18.648], [5.249, 9.367, 22.385], [7.933, 2.239, 20.042], [3.821, 7.756, 20.392], [2.474, 4.115, 24.133], [9.026, 2.36, 23.776], [-0.011, 5.861, 22.376], [4.102, 5.634, 18.819], [7.729, 7.615, 24.15], [6.36, 4.115, 22.676], [10.171, 4.111, 24.194], [1.438, 4.603, 16.385], [2.522, 2.362, 22.176], [6.663, 0.641, 20.602], [2.475, 7.616, 24.127], [6.587, 4.123, 20.521], [7.676, 9.399, 20.083], [8.958, 3.783, 12.653], [9.023, 5.86, 23.775], [3.295, 8.211, 18.03], [7.728, 4.113, 24.15], [7.778, 9.372, 22.194], [5.478, 4.018, 18.74], [10.175, 0.611, 24.197], [1.263, 7.652, 20.461], [6.364, 0.615, 22.679], [8.747, 9.02, 18.141], [5.248, 2.364, 22.386], [6.359, 7.615, 22.676], [3.819, 5.462, 15.889], [8.976, 7.573, 20.342], [7.436, 4.247, 14.591], [6.649, 5.906, 18.771], [3.824, 0.954, 16.986], [0.049, 4.188, 18.162], [5.448, 5.99, 13.807], [1.338, 6.046, 18.576], [0.482, 1.06, 14.368], [2.328, 6.848, 16.512], [6.681, 5.903, 15.508], [2.394, 8.502, 15.012], [8.015, 5.841, 20.074], [6.047, 1.103, 12.205], [0.248, 0.3, 16.189], [9.256, 2.378, 18.168], [0.81, 5.071, 12.177], [7.444, 2.364, 13.243], [4.409, 3.51, 14.044], [0.792, 9.514, 18.701], [0.154, 2.188, 11.22], [3.728, 10.214, 12.366], [8.087, 0.616, 16.871], [10.204, 4.684, 14.039], [4.201, 2.791, 17.07], [0.449, 7.541, 16.81], [9.052, 4.143, 20.105], [6.718, 1.823, 15.015], [1.337, 2.49, 18.304]]}, "run_times": ["melt and quench of 2 cells with the learned potential PET-MAD, 64 runs (172 atoms): 2,257 to 5,533 s each on 4 vCPUs (AMD EPYC, Intel Xeon).", "r²SCAN relaxation, 128 runs (172 atoms): 308 to 2,374 s each on 16 vCPUs (AMD EPYC, Intel Xeon).", "HSE06 single point, 4 runs (172 atoms): 555 to 691 s each on 16 vCPUs (AMD EPYC)."]}